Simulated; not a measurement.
{"formula": "Sr2O(CN2)", "space_group": "R-3m", "property": "point defect", "of": {"defect": "La on Sr's site"}, "method": {"name": "HSE06 supercell at one k-point, with the atoms held where r²SCAN left them after a search in PBEsol, and corrected for its size", "program": "VASP 6.6.1, with our DFT code for the band gap and the permittivities, and pydefect 0.10.1 for the correction"}, "notes": ["Charges from +1 to −3 were calculated, in a supercell of 48 atoms whose images lie 9.9 Å apart. There, at one mean-value k-point, away from Γ, VASP relaxed 21 defect structures with PBEsol, and then, with r²SCAN, the best at each charge that the defect held. A relaxation stops, often at its first step in the second functional, once it is predicted to gain under 4 meV more in the first or 8 meV in the second, and that gain is counted. One that runs out of steps may have up to 50 meV left. The size correction (after Kumagai and Oba) uses a static permittivity of 10.6 to 11.8 by axis.", "VASP then ran HSE06 on five of the defect's structures and on the perfect cell, with the atoms held. Those are the states that were stable in r²SCAN or might become so, with any other spin that lay lowest in PBEsol but that neither of the two could hold, and the hybrid hasn't tested any other charge. The valence-band top is the perfect cell's highest level, moved by r²SCAN's step from its k-point to the true top, and the gap of 4.9 eV is HSE06's by our DFT code.", "Where La has a partly filled d or f shell, its levels are less sure, since its structures and spins come from semilocal functionals, and a hybrid too can misplace such a shell.", "Each charge's spin was chosen at a k-point that splits degenerate levels, and in PBEsol unless another came close there, so a higher one may be the true one. Only the nearest neighbours are listed, so longer bonds may be left out.", "The remaining notes are on the crystal's structure and ground state.", "The gap in r²SCAN is typically 20 to 30% too narrow, by our tests."], "caution": "Some of these results are doubtful; see the notes after them.", "structure": {"cell": {"a": 3.806, "c": 24.217}, "sites": [["Sr", "6c", 0, 0, 0.2268], ["C", "3a", 0, 0, 0], ["O", "3b", 0, 0, 0.5], ["N", "6c", 0, 0, 0.0507]], "relaxed_in": "r²SCAN", "starting_structure": "a calculated one, made by putting other elements into a structure from the Materials Project or the Crystallography Open Database and relaxing it with the learned potential PET-OMat"}, "values": {"host_band_gap_eV": 4.91, "stable_charges": null, "transition_levels": [{"charges": "+1/0", "above_valence_band_eV": null, "below_conduction_band_eV": null}, {"charges": "0/-1", "above_valence_band_eV": null, "below_conduction_band_eV": null}]}, "ground_state": {"method": "r²SCAN", "program": "our DFT code", "energy_above_hull_meV_per_atom": 27, "magnetic_order": "none"}, "notes_on_the_results": {"notes": ["The study in r²SCAN has these doubts. At a charge of 0 the electron settles on La, whose empty 4f levels r²SCAN puts too low, so that charge's energy and levels aren't settled. At a charge of −1 the electron settles on La, whose empty 4f levels r²SCAN puts too low, so that charge's energy and levels aren't settled. At a charge of −2 the electron settles on La, whose empty 4f levels r²SCAN puts too low, so that charge's energy and levels aren't settled. Whether a charge more negative than 0 is stable isn't known, since that turns on an energy that this method can't give. The hybrid ran only on its structures, so a level beside a charge of 0, −1 and −2 isn't settled here either.", "As the Fermi level rises through the gap, the defect's charge seems to go from +1 to 0, then −1. (+1/0) isn't settled: at a charge of 0, the study in r²SCAN, with self-interaction taken out, traps its electron, and the hybrid binds it less than that study does, and by under 0.6 eV if at all, on a structure from that study. Whatever that state's energy, the charges +1 and −1 cross 4.55 eV above the valence-band top and 0.37 eV below the conduction-band bottom, so the donor level is at least that deep. (0/−1) isn't settled: at a charge of 0, the study in r²SCAN, with self-interaction taken out, traps its electron, and the hybrid binds it less than that study does, and by under 0.6 eV if at all, on a structure from that study. The charge of −1 may not be stable at all, since the state at a charge of 0 may lie lower.", "Counting from the valence-band top, the study from r²SCAN's energies, in the same gap, has (+1/0) at 4.06 eV; (0/−1) unsettled at 4.84 eV; (−1/−2) at 4.89 eV. That study's energy at a charge of 0 isn't plain r²SCAN's, whose self-interaction tends to spread a carrier. The trapped electron's energy is taken from its orbital, as calculated in the same structure without that carrier. Not all of that study's levels are settled.", "At a charge of +1, it has 3 O at 2.45 Å and 3 N at 2.57 Å, where Sr had 3 N at 2.58 Å and 3 O at 2.64 Å. At a charge of −1, with two unpaired electrons and 51% of the atoms' spin on one La, it has 3 O at 2.59 to 2.71 Å and 3 N at 2.59 to 2.63 Å, where Sr had 3 N at 2.58 Å and 3 O at 2.64 Å.", "With self-interaction taken out, the study in r²SCAN traps an electron 0.86 eV from the conduction-band bottom, at a charge of 0. Methods can differ by half an eV or more on such a carrier, even on one structure.", "These further numbers aren't settled. A state at a charge of 0 isn't counted, since a carrier is bound less than in r²SCAN with its self-interaction taken out. If it is counted, then by HSE06's own states, at +1, 0, −1 and −2, (+1/0) lies 0.44 eV below the conduction-band bottom, and (0/−1) lies 0.29 eV below the conduction-band bottom.", "HSE06 often makes so wide a gap too narrow, by a few tenths of an eV or, in the widest, by over 2 eV, so levels may lie further from one edge or both than is given, and one just inside the true gap may be missed."], "on_the_method": {"known_error": "Twenty donors' levels were 0.13 eV from measured ones on average, but the eight deeper than 0.1 eV were 0.3 off and the worst 1.2."}}, "run_times": {"this_property": ["Our DFT code, r²SCAN single point (6 atoms, 100 k-points): 4 s on 4 vCPUs (AMD EPYC).", "Our DFT code, HSE06 single point with band energies (6 atoms, 50 k-points, bands at 2 k-points): 16 s on 16 vCPUs (AMD EPYC).", "Our DFT code, r²SCAN single point with band energies (6 atoms, 256 k-points, bands at 4 k-points): 6 s on 4 vCPUs (AMD EPYC).", "Our DFT code, r²SCAN DFPT Γ-point phonons, permittivity and Born charges with their ground state (6 atoms, 100 k-points, further k-points of its own for the field's response): 22 s on 4 vCPUs (AMD EPYC).", "pydefect, finite-size charge corrections, 32 runs: 2 to 4 s each on 4 vCPUs, summing to 78 s.", "Its runs, timed or not, include those on the perfect crystal, and the semilocal search for the defect's structures."]}}